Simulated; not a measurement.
{"formula": "Ba2HTeF", "space_group": "I-4m2", "property": "refractive index and optical absorption", "method": {"name": "r²SCAN+rVV10 by independent particles, moved to HSE06's gap, without excitons, local fields, phonons or spin–orbit coupling", "program": "dft", "known_error": "In our tests on 54 crystals with direct gaps over 1.2 eV, it missed the refractive index measured below the gap by 3% on average, while Abbe numbers were about a quarter too high, and absorption near the edge was often only half the measured."}, "notes": ["If p, d or f levels of Te form a band edge, spin–orbit coupling mixes them, which can brighten a weak or forbidden transition, though not one that parity forbids, and can shrink the spread between polarisations.", "The onsets share the error of HSE06's gap. In our tests on 150 semiconductors to which it gave 1 to 4 eV, HSE06 missed the measured gap by 0.3 eV on average, and was up to about 1 eV too narrow in ionic ones.", "Coordinates of k are in the reciprocal axes of the conventional cell.", "The remaining notes are on the crystal's structure and ground state.", "The gap in r²SCAN+rVV10 is typically 20 to 30% too narrow, by our tests.", "With spin–orbit coupling a gap in r²SCAN+rVV10 is usually too narrow, so it needn't be nearer the real one than the gap without."], "caution": "Some of these results are doubtful; see the notes after them.", "structure": {"cell": {"a": 4.375, "c": 13.754}, "sites": [["Ba", "4e", 0, 0, 0.3572], ["H", "2c", 0, 0.5, 0.25], ["Te", "2a", 0, 0, 0], ["F", "2d", 0, 0.5, 0.75]], "relaxed_in": "r²SCAN+rVV10", "starting_structure": "a calculated one from the Alexandria database"}, "values": {"refractive_index_at_long_wavelengths": 2.17, "electronic_permittivity": 4.69, "refractive_index_at_589_nm": 2.29, "refractive_index_at_589_nm_by_polarisation": {"across c": 2.3, "along c": 2.26}, "birefringence_at_long_wavelengths": 0.04, "birefringence_at_589_nm": 0.047, "abbe_number": null, "onset_of_direct_absorption_at_1_per_μm_eV": 3.03, "onset_above_band_gap_eV": 0.34, "onset_of_direct_absorption_at_10_per_μm_eV": 3.73, "direct_absorption_at_589_nm_per_μm": 0, "efficiency_of_an_ideal_solar_cell_0.5_μm_thick_by_direct_absorption_percent": 5.0}, "ground_state": {"method": "r²SCAN+rVV10", "program": "dft", "energy_above_hull_meV_per_atom": 0, "magnetic_order": "none"}, "notes_on_the_results": {"notes": ["Every transition is moved up by 0.49 eV, which makes the least direct gap 2.69 eV, as in HSE06. That is also its band gap.", "The transition across r²SCAN+rVV10's least direct gap, at the zone-boundary point k = (0, 0, 1), is weak: its Kane energy 2|p|²/m is 0.14 eV, as a mean over polarisations (0.21 across c and 0.00 along c). That is summed over the 2 transitions within about 0.03 eV of the lowest. The first transition at that point whose mean Kane energy is 1 eV or more lies 0.57 eV higher.", "Direct absorption that is under 1 per μm, but can still matter in a thick piece, begins at the least direct gap of 2.69 eV.", "Some polarisation reaches 1 per μm at 2.93 eV, and at 3.25 eV all of them do, a spread of 0.32 eV. By axis, it is first reached at 2.93 eV across c and 3.25 eV along c.", "Up to 10 eV, the mean ε₂, smoothed by 0.1 eV, has peaks of 9.5 at 5.4 eV and 2.5 at 9.5 eV.", "The mean index rises by 0.1079 from 656 to 486 nm, for an Abbe number of 11.9, which doesn't count, since the crystal absorbs at or near those wavelengths.", "Sunlight (AM1.5G) offers 4.1 mA/cm² above the band gap of 2.69 eV, of which a film 500 nm thick on a mirror, with no reflection at its front, absorbs 2.3. With only the radiative loss of a perfect absorber with that gap, a film's efficiency would be 5.0%.", "Spin–orbit coupling, which is left out, narrows the least direct gap by 0.27 eV, and may move the onsets by as much."]}, "run_times": {"this_property": ["HSE06 single point with band energies (5 atoms, 64 k-points, bands at 2 k-points): 10 s on 16 vCPUs (Intel Xeon).", "r²SCAN+rVV10 single point with independent-particle optics (5 atoms, 147 k-points, 57 bands, k·p interpolation between the k-points): 25 s on 4 vCPUs (Intel Xeon).", "r²SCAN+rVV10 single point with independent-particle optics (5 atoms, 147 k-points, 1 k-point for the optics, 20 empty bands): 24 s on 4 vCPUs (Intel Xeon).", "Together these used 5.9 vCPU-minutes."]}}